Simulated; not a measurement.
{"formula": "HfZrO4", "space_group": "P-1", "property": "point defect", "of": {"defect": "interstitial Hf"}, "method": {"name": "HSE06 supercell at one k-point, with the atoms relaxed from where r²SCAN left them after a search in PBEsol, and corrected for its size, with r²SCAN's changes of energy in a larger supercell of 144 atoms", "program": "VASP 6.6.1, with our DFT code for the band gap and the permittivities, and pydefect 0.10.1 for the correction", "known_error": "This sort of defect wasn't checked systematically, but donors' levels deeper than 0.1 eV were 0.3 eV from measured ones on average, and anion vacancies' 0.5 eV; those tests had no larger supercell and no relaxation in the hybrid."}, "notes": ["Charges from +4 to 0 were calculated, in a supercell of 72 atoms whose images lie 9.5 Å apart. There, at one mean-value k-point, away from Γ, VASP relaxed 44 defect structures with PBEsol, and then, with r²SCAN, the best at each charge that the defect held. A relaxation stops, often at its first step in the second functional, once it is predicted to gain under 4 meV more in the first or 8 meV in the second, and that gain is counted. One that runs out of steps may have up to 50 meV left. The size correction (after Kumagai and Oba) uses a static permittivity of 16 to 21 by axis.", "The remaining notes are on the crystal's structure and ground state.", "The gap in r²SCAN is typically 20 to 30% too narrow, by our tests."], "caution": "Some of these results are doubtful; see the notes after them.", "structure": {"cell": {"a": 5.134, "b": 5.204, "c": 5.313, "alpha": 89.89, "beta": 80.57, "gamma": 89.85}, "sites": [["Hf", "2i", 0.223, 0.4588, 0.2084], ["Zr", "2i", 0.2246, 0.0427, 0.7095], ["O", "2i", 0.0505, 0.7553, 0.9783], ["O", "2i", 0.052, 0.7404, 0.4781], ["O", "2i", 0.429, 0.1673, 0.3436], ["O", "2i", 0.4319, 0.3343, 0.8448]], "relaxed_in": "r²SCAN", "starting_structure": "an ordered model of a disordered alloy, made by putting other elements into a structure from the Materials Project or the Crystallography Open Database and relaxing it with the learned potential PET-OMat"}, "values": {"host_band_gap_eV": 5.43, "stable_charges": [4, 3, 2, 1, 0], "further_charges_may_be_stable": true, "transition_levels": [{"charges": "+4/+3", "above_valence_band_eV": 3.07, "below_conduction_band_eV": 2.36}, {"charges": "+3/+2", "above_valence_band_eV": 3.7, "below_conduction_band_eV": 1.73}, {"charges": "+2/+1", "above_valence_band_eV": 4.04, "below_conduction_band_eV": 1.39}, {"charges": "+1/0", "above_valence_band_eV": 4.64, "below_conduction_band_eV": 0.79}], "capture_of_a_carrier": {"charge_before": 3, "captures": "hole", "zero_phonon_line_eV": 3.07, "relaxation_energy_eV": 0.81, "mean_phonon_energy_meV": null, "huang_rhys_factor": null, "classical_barrier_to_nonradiative_capture_eV": null, "emission_peak_if_radiative_eV": 2.25, "emission_width_at_300_K_eV": 0.58}}, "ground_state": {"method": "r²SCAN", "program": "our DFT code", "energy_above_hull_meV_per_atom": 0, "magnetic_order": "none"}, "notes_on_the_results": {"notes": ["VASP then relaxed the perfect cell and five of the defect's structures in HSE06, on the same lattice. The perfect cell's atoms moved by up to 0.01 Å, which gained 0.03 eV, and the defect's structures were given the same moves beforehand. The valence-band top is the perfect cell's highest level, moved by r²SCAN's step from its k-point to the true top. The gap of 5.43 eV is HSE06's by our DFT code on r²SCAN's structure, plus the 0.05 eV by which relaxing widened it at the cell's k-point. These values leave out spin–orbit coupling, which hardly changes the ground state's gap.", "With r²SCAN, VASP also relaxed the states that are stable or nearly so in a larger supercell, of 144 atoms whose images lie 12.4 Å apart, and corrected them likewise. That changed their energies by −0.11 eV at +4, −0.05 eV at +3, +0.02 eV at +2, −0.03 eV at +1 and −0.03 eV at 0. HSE06 wasn't run in that cell, and its energies at those charges are given the same changes.", "As the Fermi level rises through the gap, the defect's charge goes from +4 to +3, then +2, then +1, then 0. (+4/+3) lies 3.07 eV above the valence-band top and 2.36 eV below the conduction-band bottom. (+3/+2) lies 3.70 eV above the valence-band top and 1.73 eV below the conduction-band bottom. (+2/+1) lies 4.04 eV above the valence-band top and 1.39 eV below the conduction-band bottom. (+1/0) lies 4.64 eV above the valence-band top and 0.79 eV below the conduction-band bottom. No negative state was found to be stable in the gap.", "Counting from the valence-band top, the study from r²SCAN's energies, in HSE06's gap of 5.38 eV on r²SCAN's structure, has (+4/+3) at 3.03 eV; (+3/+2) at 3.57 eV; (+2/+1) at 3.94 eV; (+1/0) at 4.49 eV.", "At a charge of +4, it has 6 O at 1.95 to 2.33 Å. At a charge of +3, with one unpaired electron and 80% of the atoms' spin on one Zr and one Hf, it has 7 O at 2.00 to 2.34 Å, and one Zr atom has moved 2.1 Å away from it. At a charge of +2, it has 7 O at 2.02 to 2.30 Å, and one Zr atom has moved 2.2 Å away from it. At a charge of +1, with one unpaired electron and 76% of the atoms' spin on two Zr, it has 7 O at 2.03 to 2.32 Å, and one Zr atom has moved 2.2 Å away from it. At a charge of 0, it has 7 O at 2.03 to 2.34 Å, and one Zr atom has moved 2.3 Å away from it.", "The defect's own relaxation in HSE06 gained 0.01 eV at +4, 0.02 eV at +3, 0.03 eV at +2, 0.02 eV at +1 and 0.02 eV at 0.", "At a charge of +3 the defect can capture a hole from the valence-band top, which frees 3.07 eV. The atoms then rearrange, by 47.6 amu^½ Å in mass-weighted distance, and give 0.81 eV to phonons, so the emission peaks at 2.25 eV. Of that relaxation, 0.18 eV is the correction for the cell's size, mostly for the ions' polarisation beyond it. The motion and its forces are only those within the cell. An atom moves by 1.5 Å or more, so that distance is too long if a like site lies nearer. By the forces that set off that motion, the phonons' mean energy is 63 meV, and so the Huang–Rhys factor is 13. That makes the band 0.53 eV wide at half its height in the cold, and 0.58 eV at 300 K. The two states' parabolas cross 1.6 eV up, which is the classical barrier to capture without light. Any error in HSE06's gap passes into these energies. One pair of parabolas doesn't describe so long a move, so the phonons' energy, the Huang–Rhys factor and the barrier can't be trusted. In our one test, HSE06 put the emission of C in GaN 0.6 eV too low.", "Where Hf has a partly filled d or f shell, its levels are less sure, since its starting structures and spins are r²SCAN's, and a hybrid too can misplace such a shell. No run was made at a negative charge, since the search stops where PBEsol shows no level of the defect's own for more electrons, so such a state isn't ruled out.", "Each charge's spin was chosen in PBEsol, at a k-point that splits degenerate levels, so a higher one may be the true one. Only its likeliest places were calculated, so a lower one may have been missed. At a charge of +3, +2, +1 and 0 it has pushed one Zr so far that it may have taken that atom's site, and left that atom as the interstitial. The two may then cost less apart. Only the nearest neighbours are listed, so longer bonds may be left out.", "HSE06 often makes so wide a gap too narrow, by a few tenths of an eV or, in the widest, by over 2 eV, so levels may lie further from one edge or both than is given, and one just inside the true gap may be missed."]}, "run_times": {"this_property": ["Our DFT code, r²SCAN single point (12 atoms, 72 k-points): 6 s on 4 vCPUs (AMD EPYC).", "Our DFT code, HSE06 single point with band energies (12 atoms, 48 k-points, bands at 5 k-points): 41 s on 16 vCPUs (AMD EPYC).", "Our DFT code, r²SCAN single point with band energies (12 atoms, 160 k-points, bands at 4 k-points): 9 s on 4 vCPUs (AMD EPYC).", "Our DFT code, r²SCAN DFPT Γ-point phonons, permittivity and Born charges with their ground state (12 atoms, 72 k-points, further k-points of its own for the field's response): 25 s on 16 vCPUs (AMD EPYC).", "pydefect, finite-size charge corrections, 46 runs: 2 to 3 s each on 4 vCPUs, summing to 94 s.", "Its runs, timed or not, include those on the perfect crystal, and the semilocal search for the defect's structures."]}}